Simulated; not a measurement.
{"formula": "Mn4Al13Si4", "space_group": "F-43m", "property": "surface energy and work function", "of": {"face": "(1 0 0)", "terminations": ["half a plane of Al, with 5 Al at 0.65 Å, Al at 1.30 Å, 2 Si at 2.04 Å, 2 Mn at 2.34 Å and Al at 2.76 Å beneath it as cut", "half a plane of Al, with 2 Si at 0.73 Å, 2 Mn at 1.03 Å and Al at 1.42 Å beneath it as cut"]}, "method": {"name": "r²SCAN on a slab", "program": "dft", "known_error": "In our r²SCAN tests on four faces of Fe and Ni, work functions were 0.25 to 1.0 eV too low, and Fe's mean surface energy matched measurement; other magnets' are untested."}, "notes": ["The slab was started in the crystal's magnetic order, and no other was tried at the face.", "The surface stress is rough: in our test on one face of a metal, it went from 0.8 to 1.9 N/m with the mesh and the thickness.", "The moments are sizes, for each element's outermost atoms, however deep those lie. Each is within a sphere whose radius is about 0.4 of its atom's shortest bond, so a change in that bond at the face changes the value by that alone.", "The cut leaves half of one plane on each side, and a face that ends in a whole plane can have very different values.", "The slab's two sides differ, so its energy and stress are their means, and any pair of numbers is in the order of the terminations.", "The slab is bare and stoichiometric. A learned potential (PET-OMat) chose its cut and starting positions, from which r²SCAN relaxed it, with its middle held. A reconstruction may have been missed, and no other thickness was tried.", "The remaining notes are on the crystal's structure and ground state.", "r²SCAN can give a metal moments that are too large, or that the real one lacks, and can choose the wrong order."], "caution": "Some of these results are doubtful; see the notes after them.", "values": {"mean_surface_energy_J_per_m2": 1.45, "work_function_eV": [4.22, 4.6], "mean_tensile_surface_stress_averaged_over_directions_N_per_m": 1.3, "outer_atoms_move_out_from_slab_middle_A": [{"Al": -0.08}, {"Al": -0.3}], "moment_within_spheres_of_topmost_atoms_μB": [{"Mn": {"least": 1.91, "greatest": 2.31}}, {"Mn": 3.23}], "their_moment_within_spheres_in_the_crystal_μB": [{"Mn": {"least": 1.21, "greatest": 1.58}}, {"Mn": 1.21}]}, "structure": {"cell": {"a": 10.761}, "sites": [["Mn", "16e", 0.343, 0.343, 0.343], ["Al", "4a", 0, 0, 0], ["Al", "24f", 0.3058, 0, 0], ["Al", "24g", 0.5605, 0.25, 0.25], ["Si", "16e", 0.1289, 0.1289, 0.1289]], "relaxed_in": "r²SCAN", "starting_structure": "a guess, made by putting other elements into another crystal's structure, and relaxing or resizing it with learned potentials", "slab": {"atoms": 84, "thickness_A": 10.8, "surface_cell": {"a": 7.62, "b": 15.19, "gamma": 90.0}}}, "ground_state": {"method": "r²SCAN", "program": "dft", "energy_above_hull_meV_per_atom": 48, "magnetic_order": "ferrimagnetic", "kind_of_order_is_decided_in_this_method": false}, "notes_on_the_results": {"notes": ["Relaxing moves Al atoms by up to 1.2 Å, so the values are of a face that has rearranged, and may no longer end as it was cut.", "The cut breaks 20.7 Al–Al (2.82 to 2.96 Å), 15.5 Al–Si (2.40 to 2.75 Å) and 12.1 Mn–Al (2.41 to 2.74 Å) bonds per nm², for the two new faces together.", "Another cut of this face gives 1.4 J/m², as the mean of its two sides.", "The remaining notes are on the crystal's structure and ground state.", "The magnetic order is undecided, since the lowest states are too close to rank with confidence.", "In its magnetic order, a distortion strains the crystal by up to 0.3% and shifts atoms by up to 0.03 Å, which is averaged out in the structure that is given."]}, "run_times": {"this_property": ["The learned potential PET-OMat, first guess at the structure, which DFT may not use (21 atoms): 9 s on 4 vCPUs (Intel Xeon).", "The learned potential PET-OMat, screening and relaxations of candidate slabs, 4 runs: from 48 s (at most 96 atoms, 1 face) to 3.0 min (at most 96 atoms, 4 faces) on 16 vCPUs (AMD EPYC), summing to 7.8 min.", "r²SCAN relaxation in a fixed cell, 6 runs (spin-polarised, cell with vacuum): from 87 s (42 atoms, 25 k-points, 5 steps) to 7.5 min (84 atoms, 15 k-points, 6 steps) on 16 vCPUs (AMD EPYC), summing to 26 min.", "r²SCAN single point, 11 runs (spin-polarised): from 2.1 min (42 atoms, 64 k-points, cell with vacuum) to 10 min (84 atoms, 40 k-points, cell with vacuum) on 16 vCPUs (AMD EPYC), summing to 52 min.", "Together these used 23 vCPU-hours.", "These runs were for 6 cuts of its faces together."]}}